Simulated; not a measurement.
{"property": "how strain changes a hop's barrier", "host": "α-quartz", "formula": "SiO2", "defect": "an interstitial As", "symbol": "As_i", "method": "Plane-wave PAW DFT in our DFT code, in a supercell of 144 sites with one k-point away from Γ, Gaussian smearing of 0.01 eV and no symmetry, at 0 K and without vibrations, dispersion or spin–orbit coupling. The starts are the lowest form and the highest saddle of the lowest path for long-range travel that a search with elastic bands had found in r²SCAN, without strain and with an older build. r²SCAN relaxed the atoms to 0.005 eV/Å without strain, and to 0.01 at each strain of the series. The saddle, to twice those forces, came from a minimum-mode search that tested its curvature and order once but not its ends, and was mostly followed by relaxations across that mode and our own Newton steps along it. HSE06 and PBEsol each moved the atoms again, without strain. Each method has its own lattice and elastic constants, and its cutoff's middle is 570 eV in r²SCAN, 510 eV in HSE06 and 510 eV in PBEsol. Each relaxed cell was searched for lower electronic states. A strained one starts from the unstrained structure and magnetic order, so another form may come lower under strain. Dipoles come from the stress less the perfect supercell's, averaged over the defect's own symmetry. Charged formation energies have Kumagai and Oba's correction, with r²SCAN's static permittivity and its slope in the strain. Their dipoles take the band edge's own slope, in place of the program's estimated offset. A barrier is a plain difference of energies.", "known_error": "This kind missed its check against measurements. The main methods missed five measured migration volumes, all small, by 93% of their mean size on average. Only one was in a host with a gap, germanium, where r²SCAN has the right sign but over twice the size. No saddle's anisotropy was checked. A migration volume can depend on the supercell's size, mostly in oxides and Ge. In r²SCAN a larger supercell changed 13 of 77 migration volumes by over 10% and 0.5 Å³, with a median of 19% among those. Ten of them were among the 32 in oxides, and two among the five in Ge.", "definitions": "Strain and stress are positive in tension. The conventional cell's a lies along x and its b in the plane of x and y, and tensors are listed as xx, yy, zz, yz, xz and xy. The elastic dipole is minus the formation energy's slope in the strain, with the atoms' chemical potentials fixed. The relaxation volume is that energy's slope in the pressure, where 1 Å³ is 6.24 meV/GPa. It's the crystal's change of volume at a fixed number of sites. An atom's listed neighbours are only its nearest, and may leave out bonds that are over about a tenth longer. A charged defect's values depend on where its electrons go, and have the Fermi level tied to the valence band's top unless they name the conduction band. Where a strain splits either edge, dipoles and slopes take its mean. The barrier is the saddle's energy over the lowest form's, which needn't lie beside it, and leaves out the defect's formation. The migration dipole is the saddle's less the mean over the lowest form's orientations, and a positive migration volume means that pressure raises the barrier. Under biaxial strain the crystal is a film on the named plane with a free face, and under uniaxial stress a bar along the named direction with free sides, both by linear elasticity. Slopes are for the printed orientation under each equivalent plane or direction. The series takes at each sign the one that lowers the energy most, as if the defect could turn, and does so for the form and the saddle separately, so it gives the easiest copy of this hop, which needn't be enough for long-range travel. The barrier's slopes hold only while a strain splits the lowest form's orientations by less than kT.", "notes": ["In this host relaxation volumes, and the slopes that follow from them, can depend on the supercell's size. In r²SCAN a larger supercell changed 5 of 14 tested states' relaxation volumes in this host by 12 to 26%.", "Another form lay within 0.15 eV of the lowest, and could fall below it under strain.", "Another path's top lay within 0.15 eV of this saddle, and could come lower under strain.", "This charge needn't be the stable one at a given Fermi level.", "Without strain, one such path runs only along one line, or any equivalent one, and the search found none as low that spreads further.", "In r²SCAN even the far atoms around the lowest form moved by a mean 0.10 Å, so its dipole probably depends on the supercell.", "In r²SCAN even the far atoms around the saddle moved by a mean 0.10 Å, so its dipole probably depends on the supercell."], "host_crystal": {"space_group": "P3_221", "a_b_c_Å": {"r²SCAN": [4.919, 4.919, 5.416], "HSE06": [4.982, 4.982, 5.467], "PBEsol": [4.949, 4.949, 5.441]}, "volume_per_atom_Å3": {"r²SCAN": 12.61, "HSE06": 13.06, "PBEsol": 12.82}, "bulk_modulus_GPa": {"r²SCAN": 38, "HSE06": 32, "PBEsol": 31}, "elastic_constants_in_r²SCAN_GPa": {"C11": 86, "C12": 9, "C13": 12, "C14": 18, "C24": -18, "C33": 106, "C44": 59, "C56": 18, "C66": 39}, "band_gap_eV": {"r²SCAN": 6.61, "HSE06": 7.7, "PBEsol": 5.73}, "gap_under_pressure_meV_per_GPa": {"r²SCAN": 93.1, "HSE06": 105.0, "PBEsol": 78.1}}, "lowest_form": {"charge": -1, "net_spin_μB": 0, "structure_in_r²SCAN": {"point_group_within_0.1_Å": "1", "in_words": "One As lies between the sites, with 1 O at 1.81 Å and 2 Si at 2.28 to 2.31 Å. One O lies between the sites, with 1 Si at 1.71 Å and 1 As at 1.81 Å. One O lies between the sites, with 2 Si at 1.57 to 1.71 Å. A site of O, which in the perfect crystal has 2 neighbours at a mean 1.61 Å, is empty, with 1 Si at 1.79 Å and 1 Si at 1.94 Å from its middle. A site of O, which in the perfect crystal has 2 neighbours at a mean 1.61 Å, is empty, with 1 Si at 1.34 Å and 1 Si at 1.89 Å from its middle. A site of O, which in the perfect crystal has 2 neighbours at a mean 1.61 Å, is empty, with 1 Si at 1.37 Å and 1 Si at 1.66 Å from its middle. In all, the count of empty sites is 4, and that of guests and atoms off their own sites 5. The host's other largest moves are O by 0.56 Å, O by 0.48 Å, O by 0.48 Å and O by 0.47 Å.", "nearest_atoms_Å": ["As -1.67 1.42 1.16", "O -0.42 -0.95 2.53", "O -0.45 0.89 -0.07", "O 1.44 -0.06 -0.99", "O 1.77 -1.46 -3.04", "Si 1.20 1.35 -0.04", "Si 0.62 -0.94 -2.01", "Si -1.86 -0.76 1.83", "Si 2.90 -0.55 -3.74", "Si -3.53 1.62 -0.17", "O 3.27 -1.34 -5.09", "O 0.23 -2.18 4.68", "O -2.88 2.26 -1.52", "O -0.49 -3.44 6.79"]}, "Bader_charges_and_volumes_in_r²SCAN": "As -0.39 e and 25.0 Å³; O -1.39 e and 15.1 Å³; O -1.66 e and 15.3 Å³; the perfect host's O -1.68 e and 17.6 Å³; the perfect host's Si +3.37 e and 2.7 Å³", "elastic_dipole_eV": {"r²SCAN": [3.5, 14.6, 11.8, -0.7, -0.8, -4.3], "HSE06": [0.3, 12.0, 9.6, -1.4, -1.4, -5.2], "PBEsol": [2.0, 12.0, 9.6, -0.9, -0.7, -3.9]}, "relaxation_volume_Å3": {"r²SCAN": 41.0, "HSE06": 35.7, "PBEsol": 40.0}, "relaxation_volume_with_the_Fermi_level_at_the_conduction_band_Å3": {"r²SCAN": 26.1, "HSE06": 18.9, "PBEsol": 27.5}}, "saddle": {"charge": -1, "net_spin_μB": 0, "structure_in_r²SCAN": {"point_group_within_0.1_Å": "1", "in_words": "One As lies between the sites, with 2 O at 2.10 to 2.25 Å and 2 Si at 2.29 to 2.38 Å. One O has 1 Si at 1.60 Å and 1 Si at 1.76 Å, and lies 0.65 Å from a site of O, which in the perfect crystal has 2 neighbours at a mean 1.61 Å. The host's other largest moves are O by 0.70 Å, O by 0.62 Å, O by 0.56 Å and O by 0.53 Å.", "nearest_atoms_Å": ["O -0.85 -0.65 -0.35", "As 0.85 0.65 0.35", "Si -1.41 0.24 -1.56", "Si 0.33 -1.67 0.48", "O 2.18 1.85 1.43", "Si 0.06 2.06 1.98", "O 3.25 1.57 -1.02", "O 1.80 -2.19 1.07", "O -0.82 1.12 2.97", "O -2.40 1.10 5.00"]}, "Bader_charges_and_volumes_in_r²SCAN": "As -0.54 e and 26.0 Å³; O -1.62 e and 14.4 Å³", "elastic_dipole_eV": {"r²SCAN": [17.6, 3.9, 7.2, -3.0, -1.1, 0.2], "HSE06": [16.3, -0.1, 5.9, -2.1, -1.6, -0.3], "PBEsol": [15.3, 2.2, 5.9, -2.7, -1.0, 0.0]}, "relaxation_volume_Å3": {"r²SCAN": 41.2, "HSE06": 37.4, "PBEsol": 41.1}, "relaxation_volume_with_the_Fermi_level_at_the_conduction_band_Å3": {"r²SCAN": 26.3, "HSE06": 20.6, "PBEsol": 28.6}}, "hop": {"largest_moves_between_its_ends": "O by (-0.9, 0.4, 0.1) Å, O by (0.6, -0.7, -0.2) Å and As by (0.3, 0.6, 0.6) Å", "migration_dipole_eV": {"r²SCAN": [8.6, -5.1, -4.6, -3.0, -1.1, 0.2], "HSE06": [10.2, -6.2, -3.7, -2.1, -1.6, -0.3], "PBEsol": [8.3, -4.8, -3.7, -2.7, -1.0, 0.0]}, "migration_volume_Å3": {"r²SCAN": 0.2, "HSE06": 1.7, "PBEsol": 1.2}, "slopes_of_the_barrier": {"meV_per_%_of_biaxial_strain": {"(0 0 1)": {"r²SCAN": -46, "HSE06": -45, "PBEsol": -41}}, "meV_per_%_of_strain_under_uniaxial_stress": {"[1 0 0]": {"r²SCAN": -110, "HSE06": -115, "PBEsol": -102}, "[1 1 0]": {"r²SCAN": 21, "HSE06": 23, "PBEsol": 21}, "[0 1 0]": {"r²SCAN": 31, "HSE06": 27, "PBEsol": 28}}}, "classical_rates_with_an_assumed_prefactor_of_1e13_per_s": {"at_400_°C": {"log10_of_hops_per_s": {"r²SCAN": 6.9, "HSE06": 6.9, "PBEsol": 8.0}, "factor_at_1_GPa_of_pressure": {"r²SCAN": 0.98, "HSE06": 0.83, "PBEsol": 0.88}, "range_of_the_methods_in_decades": 1.1}}}, "agreement_of_the_methods": "Each of the defect's volumes and slopes has 3 methods. Of the 9 that aren't close to zero, they agree on every sign, and their range is a median 13% of the largest size. With r²SCAN in VASP at 600 eV, on the same lattice, elastic constants and k-points, the migration volume is 0.2 Å³ against 0.2, which differs by 0% of the host's volume per atom. Its dipole's components change by up to 0.1 eV and its principal values by 0.1, of at most 8.8. That repeat's volume is rough in this host. ", "series_in_r²SCAN": {"hydrostatic_pressure": {"volume_change_%": [-1.5, 0.0, 1.5], "pressure_GPa": [0.59, 0.0, -0.55], "lowest_form": {"mean_distance_from_As_to_its_1_nearest_O_Å": [1.809, 1.809, 1.81]}, "saddle": {"mean_distance_from_As_to_its_2_nearest_O_Å": [2.165, 2.17, 2.174]}, "barrier_eV": [0.812, 0.811]}, "biaxial_strain_on_(0 0 1)": {"strain_%": [-2.0, -1.0, 0.0, 1.0, 2.0], "stress_GPa": [-2.01, -0.96, 0.0, 0.89, 1.7], "volume_change_per_unit_strain": 1.77, "lowest_form": {"mean_distance_from_As_to_its_1_nearest_O_Å": [1.808, 1.809, 1.809, 1.81, 1.811]}, "saddle": {"mean_distance_from_As_to_its_2_nearest_O_Å": [2.156, 2.163, 2.17, 2.176, 2.183]}, "barrier_eV": [0.921, 0.862, 0.811, 0.767, 0.725]}, "uniaxial_stress_along_[1 0 0]_unless_another_is_named": {"strain_%": [-1.0, 0.0, 1.0], "stress_GPa": [-0.77, 0.0, 0.77], "volume_change_per_unit_strain": 0.74, "lowest_form": {"direction": ["[1 0 0]", null, "[0 1 0]"], "mean_distance_from_As_to_its_1_nearest_O_Å": [1.81, 1.809, 1.81]}, "saddle": {"direction": ["[0 1 0]", null, "[1 0 0]"], "mean_distance_from_As_to_its_2_nearest_O_Å": [2.166, 2.17, 2.172]}, "barrier_eV": [0.842, 0.811, 0.774]}}, "run_times": ["r²SCAN relaxation and search for lower states of the perfect supercell, in our DFT code (144 atoms): 97 s on 8 vCPUs (AMD EPYC).", "r²SCAN relaxation and search for lower states, in our DFT code (145 atoms): 113 s on 8 vCPUs (AMD EPYC).", "r²SCAN relaxations and searches for lower states under strain of the perfect supercell, in our DFT code, 4 runs (144 atoms): 147 to 279 s each on 8 vCPUs (AMD EPYC).", "r²SCAN relaxations and searches for lower states under strain, in our DFT code (145 atoms): 591 s on 8 vCPUs (AMD EPYC).", "r²SCAN saddle search and search for lower states, in our DFT code (145 atoms): 538 s on 8 vCPUs (AMD EPYC).", "r²SCAN saddle searches and searches for lower states under strain, in our DFT code (145 atoms): 764 s on 8 vCPUs (AMD EPYC).", "HSE06 relaxation and search for lower states of the perfect supercell, in our DFT code (144 atoms): 24 s on one H200.", "HSE06 relaxation and search for lower states, in our DFT code (145 atoms): 24 s on one H200.", "HSE06 saddle search and search for lower states, in our DFT code (145 atoms): 32 s on one H200.", "PBEsol relaxation and search for lower states of the perfect supercell, in our DFT code (144 atoms): 44 s on 8 vCPUs (AMD EPYC).", "PBEsol relaxation and search for lower states, in our DFT code (145 atoms): 60 s on 8 vCPUs (AMD EPYC).", "PBEsol saddle search and search for lower states, in our DFT code (145 atoms): 108 s on 8 vCPUs (AMD EPYC)."]}